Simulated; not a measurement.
{"step": "MoO(CH3)Cl* → MoOCl* + CH3*", "face": "Mo(110)", "about": "Part of a network of reactions for the thermal atomic layer deposition of Mo on itself. The slab was cut from the crystal at rev-vdW-DF2's lattice (a = 3.149 Å), and is 6.7 Å thick, with its lowest 50% of atoms held. In rev-vdW-DF2's tests of this slab with Cl, CO and an adatom, a finer k-mesh than the energies' moved an energy of adsorption by up to 0.03 eV (1.5%), a wider cell (where the site was the same) by 0.02 eV (0.8%), and more held layers by 0.02 eV (0.9%), where the percentages are of those energies' mean size. ", "method": "Plane-wave PAW DFT in our DFT code. rev-vdW-DF2 made the structures and vibrations, from starts that learned potentials proposed, and r²SCAN+rVV10, optB88-vdW and RPBE are single points on those structures. optB88-vdW is close kin to rev-vdW-DF2, so their agreement shows little, and RPBE has no dispersion, so it binds large fragments too weakly. A star marks what is adsorbed. Each fragment is alone in its cell on a clean face, where a film that grows is crowded and rough. Energies are electronic, with no zero-point energy unless they say so. The slab is Mo64, with its lowest 32 atoms held, in a cell of 1.12 nm² by 22.5 Å, with a dipole correction. Its k-mesh is 2×2 shifted for structures and 3×3 for energies, which are extrapolated from a Gaussian smearing of 0.2 eV. Each energy had a search for lower electronic states. rev-vdW-DF2's also tested for a magnet, and the other methods have spin only where it found one. Wavenumbers are with the slab held still, so by the reduced mass the stretch of a bond to one of its atoms is too low, by up to about half where that atom is much the lighter. Reactants and products are each at their lowest found, and apart, from runs that aren't among those timed here. Atoms count as bonded within 1.22 times the sum of their covalent radii plus 0.1 Å, and hollows of different stacking aren't told apart.", "search": "The learned potential PET-MAD began 18 scans and 40 guesses with the bonds half made, and refined the lowest, which it also tried at 24 other places. Another learned potential climbed from 32 copies of the lowest tops. DFT tried 4 of the lowest paths, and a lower one may exist. Moves between sites and conformers are taken to be faster than the step. One calculator jumped between all these structures, which is the likely cause of any warning on its trajectory's energy.", "known_errors": ["Against 15 barriers of small molecules on Ru, Rh, Ir and NiAl, derived from measurements (three are those of functionals that match molecular beams, one of them RPBE), the mean absolute error was 0.41 eV (46% of the mean size) in rev-vdW-DF2, 0.50 (55%) in r²SCAN+rVV10, 0.35 (39%) in optB88-vdW and 0.16 (18%) in RPBE. On average rev-vdW-DF2 put the 7 from the gas 0.56 eV (77%) too low, the 5 splittings on the surface 0.29 eV (31%) too low and the 3 recombinations 0.28 eV (22%) too high. In rev-vdW-DF2, 29 differences between them of over 0.2 eV (0.87 on average) were 58% off, and 86% had the right sign. So rev-vdW-DF2 missed our pass mark (0.2 eV and 25%, with differences under 50% off and 85% right in sign). RPBE met it. Trends between faces are barely tested. No measured case had a halogen, a precursor or a large ligand, or was on Mo or a silicide.", "In all 26 whole reactions that were checked against tabulated enthalpies (of metal halides, carbonyls and RuO₄), all four methods put the way from the gaseous precursor to the film too far uphill, by a mean 1.6 to 1.9 eV a molecule (47% to 57% of the mean size). Their spread doesn't show this error, and how it's shared among the steps is unknown.", "A random 162 steps were searched again on PET-MAD alone, about three times as hard and from another seed. In rev-vdW-DF2 its top was over 0.1 eV lower (about 14% of a typical barrier) in 24, and that much higher in 11. Only 10 of the lower ones were converged saddles that lead to the products, and those were at most 0.5 eV lower.", "As a test of the program alone, VASP made r²SCAN+rVV10 single points on the same structures for 1099 steps of smaller fragments without spin. Its barriers differed from our DFT code's by a mean 0.004 eV (0.6% of their mean size), and by at most 0.03."], "outcome": "The top is a saddle that was converged on DFT's forces, with a negative curvature along its mode. DFT relaxations from its two sides gave the structures before and after it. Those could stop at 0.05 eV/Å, so either may be a shelf and no true minimum.", "top_above_the_reactants_eV": {"rev-vdW-DF2": 0.05, "r²SCAN+rVV10": 0.14, "optB88-vdW": 0.04, "RPBE": 0.05, "range": "0.10 eV, of values near zero (0.10 eV without RPBE)"}, "reaction_energy_eV": {"rev-vdW-DF2": -0.68, "r²SCAN+rVV10": -0.66, "optB88-vdW": -0.66, "RPBE": -0.68, "range": "0.02 eV, 3% of their mean size (0.02 eV without RPBE)", "signs": "agree"}, "rates": {"about": "By transition-state theory, at kT/h over the highest in free energy of the top and the two sides, with no tunnelling, diffusion or count of equivalent paths. Where two fragments meet, a constant is per site, and is to be multiplied by both coverages. The adsorbate's atoms vibrate harmonically on a rigid slab, with imaginary modes and those under 50 cm⁻¹ raised to that, which understates the entropy of what is loosely bound.", "°C": [200, 300, 400], "forward": {"rev-vdW-DF2_zero_point_change_to_the_top_eV": -0.01, "rev-vdW-DF2_prefactor_over_the_top_at_300_°C_per_s": "3.0e+12", "log10_rate_constant_per_s": {"rev-vdW-DF2": [12.1, 12.2, 12.2], "r²SCAN+rVV10": [11.2, 11.4, 11.6], "optB88-vdW": [12.1, 12.2, 12.3], "RPBE": [12.1, 12.1, 12.2], "range": [0.9, 0.8, 0.7], "range_without_RPBE": [0.9, 0.8, 0.7]}}, "backward": {"rev-vdW-DF2_zero_point_change_to_the_top_eV": -0.01, "rev-vdW-DF2_prefactor_over_the_top_at_300_°C_per_s": "1.0e+13", "log10_rate_constant_per_s": {"rev-vdW-DF2": [5.3, 6.6, 7.6], "r²SCAN+rVV10": [4.6, 6.1, 7.2], "optB88-vdW": [5.6, 6.9, 7.8], "RPBE": [5.3, 6.6, 7.6], "range": [1.0, 0.8, 0.6], "range_without_RPBE": [1.0, 0.8, 0.6]}}}, "in_rev-vdW-DF2": {"apart": {"MoO(CH3)Cl*": "Mo to 4 Mo; C to 1 Mo; H to 1 Mo; Cl to 3 Mo; O to 3 Mo", "MoOCl*": "Mo to 4 Mo; Cl to 1 Mo; O to 3 Mo", "CH3*": "C to 3 Mo"}, "along_the_path": {"before": {"eV_against_the_top_on_the_structures_mesh": -0.03, "parting_Mo1–C2_Å": 2.61, "bonded": "Mo to 4 Mo; C to 2 Mo; H to 1 Mo; Cl to 1 Mo; O to 3 Mo"}, "top": {"eV_against_the_top_on_the_structures_mesh": 0.0, "parting_Mo1–C2_Å": 3.0, "bonded": "Mo to 4 Mo; C to 2 Mo; H to 1 Mo; Cl to 1 Mo; O to 3 Mo"}, "after": {"eV_against_the_top_on_the_structures_mesh": -0.42, "parting_Mo1–C2_Å": 3.66, "bonded": "Mo to 4 Mo; C to 3 Mo; Cl to 1 Mo; O to 3 Mo"}}, "at_the_top": {"bonds_to_the_slab_Å": {"Mo1–Mo(s)": [2.42, 2.49, 2.71, 3.03], "C2–Mo(s)": [2.35, 2.39], "H3–Mo(s)": [2.07], "Cl6–Mo(s)": [2.57], "O7–Mo(s)": [2.09, 2.12, 2.23]}, "own_bonds_Å": {"C2–H3": 1.14, "C2–H4": 1.11, "C2–H5": 1.1, "Mo1–Cl6": 2.4, "Mo1–O7": 2.12}, "bader_charge_e": -1.62, "bader_charges_e": {"Mo1": 0.59, "C2": -0.44, "H3": -0.03, "H4": -0.02, "H5": 0.01, "Cl6": -0.6, "O7": -1.13}, "work_function_eV": {"clean": 4.84, "with_it": 4.46}, "d_band_centre_of_the_bonded_atoms_when_clean_eV": -0.21, "largest_move_of_a_slab_atom_Å": 0.17, "wavenumbers_cm-1": "126i 65 88 125 155 188 222 249 301 329 369 375 459 556 657 1232 1273 1389 2514 2786 2910", "structure_Å": "Mo1 0.00 0.00 1.86; C2 -0.73 -2.91 1.99; H3 -0.21 -3.92 2.11; H4 -0.16 -2.33 2.77; H5 -1.74 -3.07 2.40; Cl6 -2.09 0.82 2.71; O7 2.06 0.16 1.39; Mo(s) -0.85 -1.53 0.10; Mo(s) -1.80 1.10 0.17; Mo(s) 1.96 -1.49 0.09; Mo(s) 0.90 1.20 -0.04; Mo(s) 0.09 -4.05 0.07; Mo(s) 3.65 1.04 0.10"}}, "run_times": ["a search for a fragment's poses with the learned potential PET-MAD (71 atoms): 444 s on 16 vCPUs (AMD EPYC).", "a search for a step's saddles with the learned potential PET-MAD (71 atoms): 550 s on 16 vCPUs (Intel Xeon).", "rev-vdW-DF2 search for a saddle and its ends in our DFT code, with the learned potential PET-MAD choosing the steps, 2 runs (71 atoms): 857 to 987 s each on 16 vCPUs (AMD EPYC, Intel Xeon).", "rev-vdW-DF2 relaxation of a slab in our DFT code (64 atoms): 29 s on 16 vCPUs (AMD EPYC).", "rev-vdW-DF2 single point on a slab in our DFT code, with a search for lower electronic states, 3 runs (64 to 71 atoms): 19 to 271 s each on 16 vCPUs (AMD EPYC).", "r²SCAN+rVV10 single point on a slab in our DFT code, with a search for lower electronic states, 2 runs (64 to 71 atoms): 123 to 470 s each on 16 vCPUs (AMD EPYC, Intel Xeon).", "optB88-vdW single point on a slab in our DFT code, with a search for lower electronic states, 2 runs (64 to 71 atoms): 37 to 139 s each on 16 vCPUs (AMD EPYC).", "RPBE single point on a slab in our DFT code, with a search for lower electronic states, 2 runs (64 to 71 atoms): 32 to 38 s each on 16 vCPUs (AMD EPYC).", "searches for saddles and their ends with a learned potential, and not DFT (71 atoms): 7 s on one shared H100.", "rev-vdW-DF2 force constants of an adsorbate by finite differences in our DFT code, 2 runs (71 atoms): 474 to 481 s each on 16 vCPUs (Intel Xeon)."]}